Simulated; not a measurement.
{"formula": "HfZr2C3", "space_group": "P-3m1", "property": "electron–phonon coupling and superconductivity", "method": {"name": "Harmonic phonons and their coupling to the electrons by linear response in PBEsol, with spin–orbit coupling, and then the isotropic Eliashberg equations, with an assumed μ* of 0.13, the conventional value (arXiv:cond-mat/9604124), which we take at the phonons' root mean square energy", "program": "dft", "known_error": "In our tests on 11 heavy superconductors it gave 0.4 to 3.4 times the measured transition temperatures, and typically 0.8 times."}, "notes": ["The mesh of phonons stands for a supercell 14 Å wide. The electrons' smearing of 0.4 eV, with which the phonons were calculated, can hide a weak charge-density wave. For the sums over the Fermi surface, the phonons and their coupling were interpolated onto a much denser mesh.", "A transition temperature of zero means that none was found down to 0.1 K.", "It's in PBEsol since we don't run r²SCAN's linear response with spin–orbit coupling."], "caution": "Some of these results are doubtful; see the notes after them.", "structure": {"cell": {"a": 3.315, "c": 8.122}, "sites": [["Hf", "1a", 0, 0, 0], ["Zr", "2d", "1/3", "2/3", 0.3321], ["C", "1b", 0, 0, 0.5], ["C", "2d", "1/3", "2/3", 0.8365]], "relaxed_in": "r²SCAN", "starting_structure": "a calculated one from the Open Quantum Materials Database"}, "values": {"electron_phonon_coupling_lambda": 0.16, "lambda_by_the_element_that_moves": {"Hf": 0.02, "Zr": 0.04, "C": 0.1}, "three_lowest_branches_share_of_lambda_percent": 16, "most_strongly_coupled_share_of_the_zone_that_gives_half_of_lambda_percent": 25, "superconducting_temperature_K": 0.0, "superconducting_temperature_at_other_mu_star_K": {"0.10": 0, "0.16": 0}, "superconducting_temperature_anisotropic_K": 0.0, "sommerfeld_coefficient_with_phonon_enhancement_mJ_per_K2_per_mol_of_formula_units": 2.0, "states_of_both_spins_at_fermi_level_per_eV_per_atom": 0.12, "plasma_energy_eV": 3.2, "root_mean_square_fermi_speed_1e6_m_per_s": 0.63, "coupling_weighted_logarithmic_mean_phonon_energy_meV": 42, "coupling_weighted_root_mean_square_phonon_energy_meV": 52, "lambda_times_mean_square_phonon_energy_meV2": 430, "phonon_energy_below_which_half_of_lambda_lies_meV": 58, "highest_phonon_energy_meV": 84}, "ground_state": {"method": "r²SCAN", "program": "dft", "energy_above_hull_meV_per_atom": 3, "magnetic_order": "none"}, "notes_on_the_results": {"notes": ["The values aren't for the structure given, but for the one to which it relaxes again in PBEsol without spin–orbit coupling, where its volume is 2.6% smaller.", "With an eighth of the points on the mesh for the Fermi surface, λ comes out 4% higher. The full mesh's density of states is within 3% of the converged one. The phonons' own mesh wasn't refined. At q = (0, 0, 0.5) and q = (0.5, 0, 0.5) in the reciprocal axes of the cell that is given, where a distortion would double the primitive cell, the phonons are merely interpolated, so an instability there could be missed."]}, "run_times": {"this_property": ["PBEsol single point, 2 runs (6 atoms): 3 s (144 k-points) and 4 s (1,125 k-points) on 4 vCPUs (Intel Xeon 6975P-C).", "PBEsol relaxation (6 atoms, 605 k-points, 6 steps): 8 s on 4 vCPUs (Intel Xeon 6975P-C).", "PBEsol+SOC DFPT electron–phonon coupling with its ground state, Boltzmann resistivity and Eliashberg equations (6 atoms, 288 k-points, 36-point q-mesh, 7,776-point fine k- and q-mesh): 68 min on 60 vCPUs (AMD EPYC).", "Together these used 68 vCPU-hours."]}}